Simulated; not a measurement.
{"formula": "RuTeSe", "space_group": "Fdd2", "property": "Bader charges", "method": {"name": "r²SCAN, with Bader's analysis of the density", "program": "our DFT code", "known_error": "In our tests on over 100 crystals, our DFT code's and VASP's mean charges of an element differed by 0.01 e in the median, and by about 0.3 e at most, in perchlorates, where our DFT code's match a calculation with all the electrons."}, "notes": ["A Bader charge is not an oxidation state: in a salt it's usually smaller, and in an alloy it also counts how the atoms share the space.", "Our own script averages the atoms' charges, and gives any maximum of the density on a bond between two like atoms of a non-metal or metalloid to those atoms.", "The values leave out spin–orbit coupling."], "caution": "The crystal's structure or ground state is in some doubt; see the notes after the results.", "structure": {"cell": {"a": 10.287, "b": 12.464, "c": 7.81}, "sites": [["Ru", "16b", 0.0048, 0.2425, 0], ["Te", "16b", 0.1071, 0.0702, 0.5005], ["Se", "16b", 0.1095, 0.0616, 0.999]], "relaxed_in": "r²SCAN", "starting_structure": "a calculated one from the Alexandria database"}, "values": {"mean_charges_e": {"Ru": 0.18, "Te": 0.09, "Se": -0.27}, "mean_basin_volumes_Å3": {"Ru": 16.7, "Te": 24.3, "Se": 21.6}}, "ground_state": {"method": "r²SCAN", "program": "our DFT code", "energy_above_hull_meV_per_atom": 72, "magnetic_order": "none"}, "notes_on_the_results": {"notes": ["The remaining notes are on the crystal's structure and ground state.", "Another structure of this formula, one from the Materials Project in space group P2_13, lies 56 meV per atom below the crystal.", "Without spin–orbit coupling, a narrow gap in r²SCAN of a compound of Sb, Te, Hg or Tl can be too wide as well as too narrow."]}, "run_times": {"this_property": ["Our DFT code, r²SCAN single point with Bader charges (12 atoms, 189 k-points): 42 s on 4 vCPUs (AMD EPYC)."]}}